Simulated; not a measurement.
{"formula": "La6RhGe2", "space_group": "P-62m", "property": "electric field gradients and quadrupole couplings", "method": {"name": "r²SCAN", "program": "dft", "known_error": "In our tests on 74 crystals, none a known magnet or with a U, 83 quadrupole couplings lay typically 10% from the measured ones, but small ones can be far off, and in four salts with nearly degenerate d orbitals Fe's Mössbauer splittings were mostly 1.6 to 3 times too large."}, "notes": ["The gradients are for atoms at rest. Vzz is the tensor's principal value of largest size. A coupling is the size of eQVzz/h, for the isotope's tabulated quadrupole moment Q (Stone, IAEA, INDC(NDS)-0833, 2021). A site's number counts its element's sites in the structure's order.", "The gradients are those of the magnetic state, whose order, uneven filling of the orbitals or slight distortion can give a site a gradient or an asymmetry that the structure's symmetry forbids. Where it makes a site's atoms differ, the largest is given. An NQR line leaves out the hyperfine field of that order, which would split it."], "caution": "Some of these results are doubtful; see the notes after them.", "structure": {"cell": {"a": 8.144, "c": 4.499}, "sites": [["La", "3f", 0.4351, 0, 0], ["La", "3g", 0.7608, 0, 0.5], ["Rh", "1a", 0, 0, 0], ["Ge", "2d", "1/3", "2/3", 0.5]], "relaxed_in": "r²SCAN", "starting_structure": "a calculated one from the Alexandria database"}, "values": {"sites": {"La1": {"Vzz_1e21_V_per_m2": 16.1, "asymmetry": 0.49, "Vzz_axis": "at right angles to c (towards a neighbouring Rh)", "isotope": "139La", "quadrupole_coupling_size_MHz": 80.1, "highest_NQR_line_MHz": 16.7}, "La2": {"Vzz_1e21_V_per_m2": 5.05, "asymmetry": 0.05, "Vzz_axis": "at right angles to c", "isotope": "139La", "quadrupole_coupling_size_MHz": 25.1, "highest_NQR_line_MHz": 5.39}, "Rh": {"Vzz_1e21_V_per_m2": 6.0, "asymmetry": 0.0}, "Ge": {"Vzz_1e21_V_per_m2": -0.58, "asymmetry": 0.0, "isotope": "73Ge", "quadrupole_coupling_size_MHz": 2.74, "highest_NQR_line_MHz": 0.457}}}, "ground_state": {"method": "r²SCAN", "program": "dft", "energy_above_hull_meV_per_atom": 55, "magnetic_order": "ferromagnetic", "kind_of_order_is_decided_in_this_method": false}, "notes_on_the_results": {"notes": ["At Rh and Ge, a coarser mesh of k-points may change the gradient by up to a quarter, or by 0.04 × 10²¹ V/m² where it is small.", "The remaining notes are on the crystal's structure and ground state.", "The magnetic order is undecided, since the lowest states are too close to rank with confidence. DFT often gives a metal weak moments that the real one lacks, so this one's may not be real."]}, "run_times": {"this_property": ["r²SCAN single point with electric field gradients, 2 runs (9 atoms, spin-polarised): 83 s (896 k-points) and 3.0 min (1,800 k-points) on 16 vCPUs (AMD EPYC)."]}}